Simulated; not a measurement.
{"material": "Ni(001) on N-ended MoN(11−20) (δ-MoN structure)", "family": "metal films on conducting carbides and nitrides", "design": {"metal": "Ni(001)", "substrate": "MoN(11-20):N"}, "interface": "Ni(001) on N-ended MoN(11−20) (δ-MoN structure)", "metal_structure": "fcc", "model": "A clean film on a clean face, at 0 K. It is strained to a common cell with at least six of its atoms to a layer, and never to a smaller one or a multiple of that, even where the two lattices match, so it usually meets the face at many different sites. The work of adhesion is the work to part them, or twice the metal's surface energy if that is less. The contact angle follows from it by the Young–Dupré equation.", "method": "r²SCAN+rVV10 with PAW at 450 eV, in the DFT code. The learned potential PET-MAD searched for the face's reconstruction and the film's placing, and DFT relaxed the lowest that it found, with the ceramic's lower half held and the film's outer layers rigid. There is no dipole correction. Each material's crystal and surface energy, and an insulator's band edges, were calculated once beforehand, and aren't among this design's timed runs.", "check_against_measurements": {"summary": "The work of adhesion was compared with published wetting, mostly read at second hand (Samsonov 1980, Xiao 1996, Nicholas 1998, Frage 2002, and others). Nearly all is of liquid drops, whose works were divided by 0.78, the median ratio of the liquids' measured tensions to the calculated surface energies. Only six pairs on these crystals were scored, too few for a verdict. Changes between Ag, Cu, Co and Ni on TiN were 0.89 J/m² off, against 1.68 for predicting none. The one change of substrate was 2.7 J/m² off, against a single doubtful angle for Co on ZrN, so the least change is supported only for a change of metal. On TiN and TiC, Ag, Cu, Co and Sn came out 0.5 to 1.2 J/m² too high. Pairs that reacted in the laboratory or were disputed were left out, though some are allowed here, such as Co on TiC. The angle was not scored, and the height is unchecked. Those six are all on the rock salt structure. Two that were found later, Cu on Mo₂C and Ag on Ti₂SnC, were missed by 0.1 and 0.2 J/m². The second was calculated to wet fully, so its value is just twice silver's surface energy. The other structures are unchecked, as are films of Sb, Bi and compounds.", "properties": {"work of adhesion": {"bar": "missed, with an error in a change of 1.30 J/m² where at most 0.45 was allowed, on 4 independent changes where 8 were needed", "least_change_taken_as_resolved": "1.5 J/m²"}}}, "warnings": ["This face's ending names its highest atoms, or an ionic crystal's highest cation, which needn't make up its whole outer plane.", "The pair was screened for reactions by a potential with no spin, which can miss this metal's."], "work_of_adhesion_J_per_m2": 2.64, "work_to_part_J_per_m2": 2.64, "work_to_part_before_sides_relax_J_per_m2": 3.68, "work_to_part_by_PET_MAD_J_per_m2": 2.31, "given_back_as_sides_relax_J_per_m2": {"film": 0.42, "ceramic": 0.62}, "contact_angle_degrees": 95, "metal_surface_energy_J_per_m2": 2.91, "ceramic_surface_energy_mean_of_both_faces_J_per_m2": 2.89, "first_layer_above_highest_ceramic_atom_angstrom": 0.87, "first_layer_to_nearest_ceramic_atom": {"Ni–Mo": {"least_angstrom": 2.47, "mean_angstrom": 2.75, "film_atoms": 18, "film_atoms_near_the_least": 12, "near_means_within_angstrom": 0.35}, "Ni–N": {"least_angstrom": 1.85, "mean_angstrom": 1.96, "film_atoms": 18, "film_atoms_near_the_least": 17, "near_means_within_angstrom": 0.35}}, "in_the_top_angstrom_of_a_cell_of_the_bare_face": "2 N", "area_angstrom2": 111.6, "film_principal_strains": [0.0471, -0.0142], "angle_as_laid_between_film_shortest_in_plane_bond_and_face_shortest_repeat_degrees": 26.7, "k_mesh": [5, 2, 1], "crystals": ["MoN is indexed in P63mc, with a = 5.723 Å, c = 5.630 Å, as DFT relaxed it. It started from the Crystallography Open Database's entry 1532798, which PET-MAD relaxed first."], "structure_relaxed_by_PET_MAD": {"cell_angstrom": [[0.0, -5.63, 0.0], [19.827, 0.0, 0.0], [0.0, 0.0, 25.343]], "elements": ["Mo", "Mo", "Mo", "Mo", "N", "N", "N", "N", "N", "N", "N", "N", "Mo", "Mo", "Mo", "Mo", "Mo", "Mo", "N", "N", "N", "N", "N", "N", "Mo", "Mo", "Mo", "Mo", "N", "N", "Mo", "Mo", "Mo", "Mo", "Mo", "Mo", "N", "N", "N", "N", "N", "N", "N", "N", "Mo", "Mo", "Mo", "Mo", "N", "N", "N", "N", "N", "N", "Mo", "Mo", "Mo", "Mo", "Mo", "Mo", "Mo", "Mo", "N", "N", "Mo", "Mo", "Mo", "Mo", "N", "N", "N", "N", "N", "N", "N", "N", "Mo", "Mo", "Mo", "Mo", "N", "N", "N", "N", "Mo", "Mo", "N", "N", "Mo", "Mo", "Mo", "Mo", "Mo", "Mo", "N", "N", "Ni", "Ni", "Ni", "Ni", "Ni", "Ni", "Ni", "Ni", "Ni", "Ni", "Ni", "Ni", "Ni", "Ni", "Ni", "Ni", "Ni", "Ni", "Ni", "Ni", "Ni", "Ni", "Ni", "Ni", "Ni", "Ni", "Ni", "Ni", "Ni", "Ni", "Ni", "Ni", "Ni", "Ni", "Ni", "Ni", "Ni", "Ni", "Ni", "Ni", "Ni", "Ni", "Ni", "Ni", "Ni", "Ni", "Ni", "Ni", "Ni", "Ni", "Ni", "Ni", "Ni", "Ni", "Ni", "Ni", "Ni", "Ni", "Ni", "Ni", "Ni", "Ni", "Ni", "Ni", "Ni", "Ni", "Ni", "Ni", "Ni", "Ni", "Ni", "Ni"], "positions_angstrom": [[12.424, -2.988, 12.433], [2.396, -2.901, 12.49], [17.455, 0.005, 12.508], [7.517, -0.096, 12.468], [15.854, -1.246, 12.507], [5.859, -1.347, 12.534], [14.061, -4.218, 12.553], [4.008, -4.188, 12.549], [16.877, -4.142, 13.77], [7.744, -4.225, 13.769], [12.01, -1.594, 13.749], [1.622, -1.458, 13.672], [12.425, -0.033, 12.525], [2.488, -0.012, 12.477], [17.338, -2.727, 12.422], [7.379, -2.787, 12.448], [15.014, -2.778, 11.18], [5.058, -2.809, 11.179], [13.229, -1.501, 11.16], [3.268, -1.508, 11.18], [16.563, -4.3, 11.14], [6.606, -4.331, 11.156], [10.809, -4.23, 12.353], [0.848, -4.197, 12.526], [0.035, 0.082, 11.145], [9.93, -0.025, 11.201], [19.789, -2.828, 11.158], [9.911, -2.807, 11.15], [18.998, -1.36, 12.438], [9.019, -1.491, 12.504], [14.76, -5.609, 11.167], [4.823, -5.619, 11.207], [17.26, -2.808, 9.701], [7.347, -2.805, 9.745], [12.504, -5.614, 9.756], [2.562, -5.622, 9.753], [10.704, -1.371, 9.756], [0.777, -1.378, 9.77], [19.028, -4.175, 9.727], [9.135, -4.2, 9.765], [14.049, -4.155, 9.73], [4.116, -4.178, 9.731], [15.719, -1.351, 9.716], [5.785, -1.356, 9.736], [17.416, -5.621, 9.601], [7.503, -5.621, 9.601], [12.324, -2.806, 9.601], [2.41, -2.806, 9.601], [18.174, -1.539, 8.288], [8.261, -1.539, 8.288], [11.565, -4.354, 8.288], [1.652, -4.354, 8.288], [16.521, -4.176, 8.288], [6.608, -4.176, 8.288], [10.049, -2.806, 8.288], [0.136, -2.806, 8.288], [14.87, -0.02, 8.288], [4.957, -0.02, 8.288], [14.87, -2.835, 8.288], [4.957, -2.835, 8.288], [19.691, -5.621, 8.288], [9.777, -5.621, 8.288], [13.218, -1.361, 8.288], [3.305, -1.361, 8.288], [12.362, -2.816, 6.882], [2.448, -2.816, 6.882], [17.377, -0.001, 6.88], [7.464, -0.001, 6.88], [15.754, -1.372, 6.889], [5.84, -1.372, 6.889], [13.986, -4.188, 6.888], [4.072, -4.188, 6.888], [18.964, -4.133, 6.86], [9.051, -4.133, 6.86], [10.774, -1.318, 6.861], [0.861, -1.318, 6.861], [12.428, -5.617, 6.649], [2.514, -5.617, 6.649], [17.312, -2.8, 6.65], [7.398, -2.8, 6.65], [13.339, -1.473, 5.532], [3.426, -1.473, 5.532], [11.457, -4.289, 5.5], [1.543, -4.289, 5.5], [14.985, -2.859, 5.676], [5.072, -2.859, 5.676], [16.4, -4.289, 5.532], [6.487, -4.289, 5.532], [19.663, -0.094, 5.665], [9.75, -0.094, 5.665], [0.164, -2.909, 5.664], [10.077, -2.909, 5.664], [14.755, -0.044, 5.676], [4.842, -0.044, 5.676], [18.282, -1.473, 5.5], [8.369, -1.473, 5.5], [13.684, -7.331, 14.601], [12.855, -5.033, 14.873], [11.584, -8.661, 14.86], [17.28, -8.312, 14.917], [15.903, -6.43, 14.418], [15.012, -9.66, 14.292], [19.573, -7.099, 14.299], [18.288, -4.905, 14.77], [22.757, -7.904, 14.804], [21.671, -5.75, 14.937], [20.465, -9.441, 14.406], [25.008, -6.806, 14.344], [23.873, -10.082, 14.449], [28.548, -7.398, 14.417], [27.074, -5.557, 14.947], [26.122, -8.956, 14.729], [30.602, -6.278, 14.749], [29.238, -9.816, 14.62], [13.428, -9.048, 16.43], [12.279, -6.856, 16.507], [11.116, -4.65, 16.462], [16.599, -10.053, 16.436], [15.496, -7.837, 16.373], [14.531, -5.653, 16.368], [18.979, -8.766, 16.399], [17.766, -6.596, 16.382], [22.2, -9.671, 16.399], [21.02, -7.534, 16.431], [19.929, -5.335, 16.413], [24.422, -8.434, 16.353], [23.396, -6.232, 16.405], [27.723, -9.36, 16.47], [26.582, -7.228, 16.4], [25.404, -5.0, 16.413], [29.818, -8.102, 16.432], [28.842, -5.942, 16.428], [13.921, -7.348, 18.11], [12.82, -5.158, 18.11], [11.718, -8.599, 18.11], [17.226, -8.286, 18.11], [16.124, -6.097, 18.11], [15.023, -9.537, 18.11], [19.429, -7.035, 18.11], [18.327, -4.846, 18.11], [22.733, -7.973, 18.11], [21.632, -5.784, 18.11], [20.53, -9.224, 18.11], [24.936, -6.722, 18.11], [23.834, -10.163, 18.11], [28.24, -7.66, 18.11], [27.139, -5.471, 18.11], [26.038, -8.912, 18.11], [30.443, -6.409, 18.11], [29.342, -9.85, 18.11], [13.37, -9.068, 19.843], [12.269, -6.879, 19.843], [11.168, -4.689, 19.843], [16.675, -10.006, 19.843], [15.573, -7.817, 19.843], [14.472, -5.628, 19.843], [18.878, -8.755, 19.843], [17.776, -6.566, 19.843], [22.182, -9.694, 19.843], [21.081, -7.504, 19.843], [19.979, -5.315, 19.843], [24.385, -8.442, 19.843], [23.284, -6.253, 19.843], [27.69, -9.381, 19.843], [26.588, -7.191, 19.843], [25.487, -5.002, 19.843], [29.893, -8.13, 19.843], [28.791, -5.94, 19.843]]}, "structure_relaxed_by_DFT": {"cell_angstrom": [[0.0, -5.63, 0.0], [19.827, 0.0, 0.0], [0.0, 0.0, 25.343]], "elements": ["Mo", "Mo", "Mo", "Mo", "N", "N", "N", "N", "N", "N", "N", "N", "Mo", "Mo", "Mo", "Mo", "Mo", "Mo", "N", "N", "N", "N", "N", "N", "Mo", "Mo", "Mo", "Mo", "N", "N", "Mo", "Mo", "Mo", "Mo", "Mo", "Mo", "N", "N", "N", "N", "N", "N", "N", "N", "Mo", "Mo", "Mo", "Mo", "N", "N", "N", "N", "N", "N", "Mo", "Mo", "Mo", "Mo", "Mo", "Mo", "Mo", "Mo", "N", "N", "Mo", "Mo", "Mo", "Mo", "N", "N", "N", "N", "N", "N", "N", "N", "Mo", "Mo", "Mo", "Mo", "N", "N", "N", "N", "Mo", "Mo", "N", "N", "Mo", "Mo", "Mo", "Mo", "Mo", "Mo", "N", "N", "Ni", "Ni", "Ni", "Ni", "Ni", "Ni", "Ni", "Ni", "Ni", "Ni", "Ni", "Ni", "Ni", "Ni", "Ni", "Ni", "Ni", "Ni", "Ni", "Ni", "Ni", "Ni", "Ni", "Ni", "Ni", "Ni", "Ni", "Ni", "Ni", "Ni", "Ni", "Ni", "Ni", "Ni", "Ni", "Ni", "Ni", "Ni", "Ni", "Ni", "Ni", "Ni", "Ni", "Ni", "Ni", "Ni", "Ni", "Ni", "Ni", "Ni", "Ni", "Ni", "Ni", "Ni", "Ni", "Ni", "Ni", "Ni", "Ni", "Ni", "Ni", "Ni", "Ni", "Ni", "Ni", "Ni", "Ni", "Ni", "Ni", "Ni", "Ni", "Ni"], "positions_angstrom": [[12.458, -2.972, 12.417], [2.424, -2.941, 12.458], [17.452, 0.01, 12.473], [7.456, -0.078, 12.452], [15.842, -1.24, 12.542], [5.844, -1.361, 12.578], [14.056, -4.226, 12.605], [4.013, -4.219, 12.6], [16.868, -4.17, 13.77], [7.786, -4.204, 13.74], [12.069, -1.586, 13.75], [1.62, -1.525, 13.671], [12.47, -0.044, 12.524], [2.52, -0.049, 12.491], [17.286, -2.735, 12.432], [7.351, -2.782, 12.447], [15.007, -2.772, 11.176], [5.057, -2.803, 11.176], [13.228, -1.506, 11.151], [3.261, -1.516, 11.178], [16.569, -4.296, 11.12], [6.611, -4.328, 11.147], [10.844, -4.256, 12.377], [0.867, -4.221, 12.527], [0.039, 0.081, 11.143], [9.949, -0.013, 11.197], [19.757, -2.816, 11.155], [9.9, -2.837, 11.172], [18.963, -1.381, 12.481], [8.978, -1.48, 12.498], [14.772, -5.6, 11.167], [4.824, -5.614, 11.19], [17.256, -2.803, 9.716], [7.33, -2.808, 9.744], [12.509, -5.612, 9.772], [2.577, -5.619, 9.763], [10.693, -1.37, 9.771], [0.775, -1.359, 9.76], [19.042, -4.175, 9.738], [9.136, -4.192, 9.761], [14.054, -4.152, 9.742], [4.121, -4.172, 9.748], [15.713, -1.352, 9.729], [5.778, -1.36, 9.747], [17.416, -5.621, 9.601], [7.503, -5.621, 9.601], [12.324, -2.806, 9.601], [2.41, -2.806, 9.601], [18.174, -1.539, 8.288], [8.261, -1.539, 8.288], [11.565, -4.354, 8.288], [1.652, -4.354, 8.288], [16.521, -4.176, 8.288], [6.608, -4.176, 8.288], [10.049, -2.806, 8.288], [0.136, -2.806, 8.288], [14.87, -0.02, 8.288], [4.957, -0.02, 8.288], [14.87, -2.835, 8.288], [4.957, -2.835, 8.288], [19.691, -5.621, 8.288], [9.777, -5.621, 8.288], [13.218, -1.361, 8.288], [3.305, -1.361, 8.288], [12.362, -2.816, 6.882], [2.448, -2.816, 6.882], [17.377, -0.001, 6.88], [7.464, -0.001, 6.88], [15.754, -1.372, 6.889], [5.84, -1.372, 6.889], [13.986, -4.188, 6.888], [4.072, -4.188, 6.888], [18.964, -4.133, 6.86], [9.051, -4.133, 6.86], [10.774, -1.318, 6.861], [0.861, -1.318, 6.861], [12.428, -5.617, 6.649], [2.514, -5.617, 6.649], [17.312, -2.8, 6.65], [7.398, -2.8, 6.65], [13.339, -1.473, 5.532], [3.426, -1.473, 5.532], [11.457, -4.289, 5.5], [1.543, -4.289, 5.5], [14.985, -2.859, 5.676], [5.072, -2.859, 5.676], [16.4, -4.289, 5.532], [6.487, -4.289, 5.532], [19.663, -0.094, 5.665], [9.75, -0.094, 5.665], [0.164, -2.909, 5.664], [10.077, -2.909, 5.664], [14.755, -0.044, 5.676], [4.842, -0.044, 5.676], [18.282, -1.473, 5.5], [8.369, -1.473, 5.5], [13.743, -7.337, 14.631], [12.878, -5.047, 14.878], [11.613, -8.672, 14.829], [17.309, -8.313, 14.903], [15.952, -6.4, 14.44], [15.007, -9.591, 14.359], [19.528, -7.074, 14.324], [18.342, -4.894, 14.749], [22.813, -7.889, 14.776], [21.669, -5.763, 14.905], [20.515, -9.414, 14.428], [25.058, -6.786, 14.4], [23.863, -10.094, 14.499], [28.52, -7.412, 14.429], [27.124, -5.535, 14.93], [26.117, -8.963, 14.742], [30.601, -6.301, 14.751], [29.286, -9.83, 14.644], [13.445, -9.047, 16.43], [12.302, -6.861, 16.501], [11.149, -4.662, 16.458], [16.646, -10.057, 16.437], [15.524, -7.836, 16.372], [14.559, -5.643, 16.385], [19.009, -8.759, 16.396], [17.808, -6.592, 16.383], [22.222, -9.674, 16.398], [21.069, -7.529, 16.438], [19.959, -5.332, 16.424], [24.447, -8.438, 16.371], [23.402, -6.225, 16.407], [27.743, -9.359, 16.469], [26.62, -7.223, 16.401], [25.441, -5.014, 16.418], [29.85, -8.113, 16.43], [28.867, -5.952, 16.435], [13.949, -7.35, 18.129], [12.848, -5.16, 18.129], [11.746, -8.601, 18.129], [17.254, -8.288, 18.129], [16.152, -6.098, 18.129], [15.051, -9.539, 18.129], [19.456, -7.037, 18.129], [18.355, -4.847, 18.129], [22.761, -7.975, 18.129], [21.66, -5.786, 18.129], [20.558, -9.226, 18.129], [24.964, -6.724, 18.129], [23.862, -10.164, 18.129], [28.268, -7.662, 18.129], [27.167, -5.473, 18.129], [26.065, -8.913, 18.129], [30.471, -6.411, 18.129], [29.37, -9.852, 18.129], [13.398, -9.07, 19.862], [12.297, -6.88, 19.862], [11.195, -4.691, 19.862], [16.703, -10.008, 19.862], [15.601, -7.819, 19.862], [14.5, -5.629, 19.862], [18.906, -8.757, 19.862], [17.804, -6.568, 19.862], [22.21, -9.695, 19.862], [21.109, -7.506, 19.862], [20.007, -5.317, 19.862], [24.413, -8.444, 19.862], [23.312, -6.255, 19.862], [27.718, -9.383, 19.862], [26.616, -7.193, 19.862], [25.515, -5.004, 19.862], [29.92, -8.132, 19.862], [28.819, -5.942, 19.862]]}, "run_times": ["search of a film's placings with PET-MAD (168 atoms): 283 s on 16 vCPUs (AMD EPYC).", "r²SCAN+rVV10 relaxation of a slab (168 atoms): 2,374 s on 60 vCPUs (AMD EPYC).", "r²SCAN+rVV10 relaxation of a slab, 5 runs (72 to 96 atoms): 162 to 4,922 s each on 16 vCPUs (AMD EPYC, Intel Xeon)."]}